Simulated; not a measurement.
{"formula": "ScFe2Si2", "space_group": "Pbcm", "property": "band gap and magnetic moments under pressure", "method": {"name": "r²SCAN, from cells of slightly less and more volume with the shape and atoms relaxed, at 0 K", "program": "dft", "known_error": "In our tests of r²SCAN on nine mostly stiff crystals without moments, the gap's dE/d ln V was on average 1.0 eV from the measured one and its dE/dP 7 meV per GPa, though a soft crystal's error per GPa can be many times that, and those tests say nothing of a magnet's slopes."}, "notes": ["The remaining notes are on the crystal's structure and ground state.", "r²SCAN can choose the wrong magnetic order, or give one to a crystal that really has none."], "caution": "Some of these results are doubtful; see the notes after them.", "values": {"gap_slope_with_pressure_meV_per_GPa": 4.0, "gap_slope_with_log_volume_eV": -0.58, "least_direct_gap_slope_with_log_volume_eV": -0.03, "log_moment_slope_with_log_volume": 2.8, "hydrostatic_bulk_modulus_GPa": 146}, "structure": {"cell": {"a": 7.457, "b": 7.073, "c": 4.99}, "sites": [["Sc", "4d", 0.2458, 0.0954, 0.25], ["Fe", "4c", 0.6154, 0.25, 0], ["Fe", "4d", 0.114, 0.4883, 0.25], ["Si", "4c", 0.9501, 0.25, 0], ["Si", "4d", 0.4148, 0.4498, 0.25]], "relaxed_in": "r²SCAN", "starting_structure": "a measured one from the Crystallography Open Database"}, "ground_state": {"method": "r²SCAN", "program": "dft", "energy_above_hull_meV_per_atom": 0, "band_gap_eV": 0.23, "magnetic_order": "antiferromagnetic"}, "notes_on_the_results": {"notes": ["With 1% less and more volume (steps of 0.01 in ln V), and the shape and atoms relaxed, in the same magnetic order, the pressure changes by +1.50 and −1.42 GPa, which is a bulk modulus of 146 GPa. Each 1% of volume changes a by 0.34%, b by 0.28% and c by 0.38%.", "The r²SCAN gap changes by +6 meV when squeezed and by −5 meV when stretched, so dE/d ln V is −0.58 eV and dE/dP is 4.0 meV per GPa.", "The least direct gap changes by +1 meV when squeezed and by 0 meV when stretched, so its dE/d ln V is −0.03 eV and its dE/dP is 0.2 meV per GPa.", "The integral of the spin density's size, which is 0.78 μB per atom, changes by −2.81% when squeezed and by +2.79% when stretched, so d ln m/d ln V is 2.80.", "A slope of under 1 eV in the volume is within the method's error, so even its sign is unsure.", "The remaining notes are on the crystal's structure and ground state.", "Calculated moments can open a gap as narrow as this crystal's in one that is really a metal, as r²SCAN's do in TaSe₂, though a real gap may also be wider."]}, "run_times": {"this_property": ["r²SCAN relaxation in a fixed cell, 6 runs (20 atoms, 144 k-points, spin-polarised): from 38 s (1 step) to 87 s (5 steps) on 16 vCPUs (AMD EPYC), summing to 6.1 min.", "r²SCAN single point with band energies, 3 runs (20 atoms, 144 k-points, bands at 113 k-points, spin-polarised): 40 to 65 s each on 16 vCPUs (AMD EPYC), summing to 2.8 min.", "Together these used 2.4 vCPU-hours."]}}